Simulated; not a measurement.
{"formula": "CsHgScF6", "space_group": "P312", "property": "refractive index and optical absorption", "method": {"name": "r²SCAN by independent particles, moved to HSE06's gap, without excitons, local fields, phonons or spin–orbit coupling", "program": "dft", "known_error": "In our tests on 54 crystals with direct gaps over 1.2 eV, it missed the refractive index measured below the gap by 3% on average, while Abbe numbers were about a quarter too high, and absorption near the edge was often only half the measured."}, "notes": ["If p, d or f levels of Hg form a band edge, spin–orbit coupling mixes them, which can brighten a weak or forbidden transition, though not one that parity forbids, and can shrink the spread between polarisations.", "The onsets rest on HSE06's gap, which is too narrow in such halides, and leave out excitons, which lower a real edge and so take back part of that error. In our tests on five, that gap lay from 1.5 eV under the measured edge of absorption to 0.3 above it.", "The remaining notes are on the crystal's structure and ground state.", "The gap of a halide in r²SCAN is typically 25 to 35% too narrow, by our tests.", "With spin–orbit coupling a gap in r²SCAN is usually too narrow, so it needn't be nearer the real one than the gap without."], "caution": "Some of these results are doubtful; see the notes after them.", "values": {"refractive_index_at_long_wavelengths": 1.47, "electronic_permittivity": 2.16, "refractive_index_at_589_nm": 1.48, "refractive_index_at_589_nm_by_polarisation": {"across c": 1.49, "along c": 1.46}, "birefringence_at_long_wavelengths": 0.028, "birefringence_at_589_nm": 0.03, "abbe_number": 58, "onset_of_direct_absorption_at_1_per_μm_eV": 5.76, "onset_above_band_gap_eV": 0.33, "onset_of_direct_absorption_at_10_per_μm_eV": 6.82, "direct_absorption_at_589_nm_per_μm": 0, "efficiency_of_an_ideal_solar_cell_0.5_μm_thick_by_direct_absorption_percent": 0.0}, "structure": {"cell": {"a": 5.933, "c": 6.211}, "sites": [["Cs", "1a", 0, 0, 0], ["Hg", "1d", "1/3", "2/3", 0.5], ["Sc", "1f", "2/3", "1/3", 0.5], ["F", "6l", 0.4049, 0.035, 0.3155]], "relaxed_in": "r²SCAN", "starting_structure": "a calculated one from the Alexandria database"}, "ground_state": {"method": "r²SCAN", "program": "dft", "energy_above_hull_meV_per_atom": 47, "magnetic_order": "none"}, "notes_on_the_results": {"notes": ["Every transition is moved up by 1.39 eV, which makes the least direct gap 5.43 eV, as in HSE06. That is also its band gap.", "The transition across r²SCAN's least direct gap, at Γ, is weak: its Kane energy 2|p|²/m is 0.08 eV, as a mean over polarisations (0.12 across c and 0.00 along c). That is summed over the 2 transitions within about 0.03 eV of the lowest. The first transition at that point whose mean Kane energy is 1 eV or more lies 1.17 eV higher.", "Direct absorption that is under 1 per μm, but can still matter in a thick piece, begins at the least direct gap of 5.43 eV.", "Some polarisation reaches 1 per μm at 5.70 eV, and each has done so by 6.41 eV. But they don't all reach it at once until 6.58 eV. By axis, it is first reached at 5.70 eV across c and 6.41 eV along c.", "Up to 12 eV, the mean ε₂, smoothed by 0.1 eV, has peaks of 1.7 at 7.2 eV, 1.2 at 8.5 eV and 2.3 at 9.6 eV.", "Spin–orbit coupling, which is left out, narrows the least direct gap by 0.13 eV, and may move the onsets by as much."]}, "run_times": {"this_property": ["HSE06 single point with band energies (9 atoms, 48 k-points, bands at 3 k-points): 34 s on 16 vCPUs (Intel Xeon).", "r²SCAN single point with independent-particle optics (9 atoms, 5×5×5 k-mesh, 83 bands, k·p interpolation between the k-points): 22 s on 4 vCPUs (AMD EPYC).", "r²SCAN single point with independent-particle optics (9 atoms, 5×5×5 k-mesh, 1 k-point for the optics, 25 empty bands): 8 s on 4 vCPUs (AMD EPYC).", "Together these used 11 vCPU-minutes."]}}